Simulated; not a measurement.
{"formula": "Cs3La3PuO8", "space_group": "R-3m", "property": "effective masses", "method": {"name": "r²SCAN without spin–orbit coupling or phonons, as the bare bands' conductivity masses, averaged over each edge's carriers at 300 K", "program": "The DFT code and BoltzTraP2 26.3.1"}, "notes": ["A carrier's mass is the harmonic mean over directions.", "The distance to the next band is the least at one k-point, among the states within 0.1 eV of the edge.", "The masses are averaged over magnetic domains.", "A density-of-states mass is that of one band with both spins which would hold as many carriers.", "The moments are held in their order, which a real crystal may have lost at 300 K. Another order, even of nearly the same energy, can halve or double a heavy mass.", "In reality an actinide's 5f bands are much changed by spin–orbit coupling and by correlation, which are left out, so the figures for any edge that is made of them are only a rough guide.", "Coordinates of k are in the reciprocal axes of the conventional cell.", "The remaining notes are on the crystal's structure and ground state.", "A partly filled 5f shell has several states in r²SCAN, and a calculation can end in one that is up to 0.1 eV per atom above the lowest, with another gap and another ranking of the magnetic orders.", "r²SCAN puts the filled 5f levels of plutonium too high and the empty ones too low, so the real gap may be much wider than r²SCAN's, as it was by 1.5 to 2 eV in our tests of three dioxides.", "r²SCAN can choose the wrong magnetic order, or give one to a crystal that really has none."], "caution": "Some of these results are doubtful; see the notes after them.", "values": {"electron_mass_mₑ": 8.9, "electron_masses_by_direction_mₑ": {"in the ab plane": 8.8, "along c": 9.1}, "electron_density_of_states_mass_mₑ": 5.2, "effective_density_of_conduction_states_at_300_K_per_cm3": 2.9e+20, "conduction_bottom_at": "zone-boundary point k = (0, 0, 1.5)", "distance_to_the_next_conduction_band_of_its_spin_eV": 0.07, "distance_to_the_conduction_bottom_of_the_other_spin_eV": 0.55, "hole_mass_mₑ": 7.0, "hole_masses_by_direction_mₑ": {"in the ab plane": 5.0, "along c": 34}, "hole_density_of_states_mass_mₑ": 4.6, "effective_density_of_valence_states_at_300_K_per_cm3": 2.5e+20, "valence_top_at": "Γ", "distance_to_the_next_valence_band_of_its_spin_eV": 0.01, "distance_to_the_valence_top_of_the_other_spin_eV": 1.74}, "structure": {"cell": {"a": 7.404, "c": 20.869}, "sites": [["Cs", "9d", 0.5, 0, 0.5], ["La", "9e", 0.5, 0, 0], ["Pu", "3a", 0, 0, 0], ["O", "6c", 0, 0, 0.2783], ["O", "18h", 0.1544, 0.8456, 0.0528]], "relaxed_in": "r²SCAN", "starting_structure": "a calculated one from the Alexandria database"}, "ground_state": {"method": "r²SCAN", "program": "dft", "energy_above_hull_meV_per_atom": 19, "magnetic_order": "ferromagnetic", "kind_of_order_is_decided_in_this_method": false}, "notes_on_the_results": {"notes": ["HSE06 puts the conduction bottom at zone-boundary point k = (0.5, 0, 0.5), so the electrons' masses may differ from these.", "The gap of these bands, 1.23 eV, is well under HSE06's, 3.08, so their edges may be other states than the real ones, or have other shapes.", "The remaining notes are on the crystal's structure and ground state.", "The ground state's moments on plutonium are the spins alone, without the orbital moments that spin–orbit coupling brings. The real moments on plutonium, and their order, may be quite different, or they may vanish.", "The magnetic order is undecided, since the lowest states are too close to rank with confidence.", "The gap depends on the order: in r²SCAN and on the same k-points, another state, with opposed spins and no net moment, has a gap that is 0.08 eV wider.", "A distortion to a lower symmetry shifts atoms by up to 0.01 Å, which is averaged out in the structure that is given."], "on_the_method": {"known_error": "We have no test on magnets or on bands as narrow as its electrons' and holes', whose masses depend strongly on the functional, and whose real carriers often hop as small polarons."}}, "run_times": {"this_property": ["r²SCAN single point with band energies, 5 runs (15 atoms, 5×5×5 k-mesh, spin-polarised): from 75 s (bands at 80 k-points) to 2.5 min (bands at 320 k-points) on 16 vCPUs (Intel Xeon), summing to 9.4 min.", "BoltzTraP2, band interpolation and Boltzmann transport (15 atoms, 6 bands, 381 irreducible k-points): 5 s on 4 vCPUs (Intel Xeon).", "Together these used 2.5 vCPU-hours."]}}